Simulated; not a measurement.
{"case": "B in place of Ge or Si at the interface of Ge on Si₀.₂₅Ge₀.₇₅(001)", "method": "The results below are calculated by density functional theory, and not measured. Each follows the name of its functional. The learned potential PET-MAD relaxed 232 starting structures. From its lowest and displacements of the best, r²SCAN in our DFT code (PAW, 500 eV, Gaussian smearing of 0.1 eV) relaxed 23 to 0.02 eV/Å on a shifted 3×3 k-mesh, and gave the listed sites' values on 7×7. The cell keeps the clean superlattice's size. HSE06, also in our DFT code, ran on the whole cell at r²SCAN's structures. Its value is its difference from r²SCAN on 2×2, added to r²SCAN's. Taking that on 2×2 with another shift instead moves the energies and shifts that are given by up to 0.01 eV. Band edges are the bulk crystal's in the same functional, placed in the cell by the potential at its atoms. For the lower density, only each region's lowest site, and any undistorted rival of a distorted one, were relaxed again by r²SCAN in a wider cell, with spin where they had it and values on 4×4. The meshes leave a change of under about 0.03 eV between the densities unresolved. A site has spin only where a moment is given. Nothing has spin–orbit coupling.", "check_against_measurements": "Eight partition energies, of B, P and As between Si or Ge and SiGe and of Be and Zn at junctions on GaAs and InP, were compared with values worked out from measured concentrations, after scaling to the measured alloy where that differed. r²SCAN had the preferred side right in all eight and missed them by 0.05 eV (root mean square), and HSE06 by 0.07 eV, against 0.12 eV for guessing no preference. Arsenic was tested only against Ge, and the values on Si are means over two ordered alloys, of which that with 25% Ge gave P no preference. No measurement tested the segregation energies to the interface itself, the shifts, the offsets, any interstitial, any other dopant or host, or any other sort of junction.", "numerical_checks": "In 13 cases at such junctions, r²SCAN single points in VASP came within 0.02 eV of our DFT code's for one segregation energy each and any shift, and a finer k-mesh moved those by up to 0.02 eV. A longer search found no lower site for that energy. In eight more, with Li, Na, Cu, Br, Tl, Pb, Sc and Cd, r²SCAN in VASP came within 0.03 eV.", "limits": "This is one ordered interface at 0 K, with one dopant atom in each cell. It has no steps, dislocations, vacancies, clusters or second phases, which can dominate a real sample, and nothing tests whether so much of the dopant would dissolve.", "interface": "Calculated figures here are r²SCAN's, unless another method is named. The cell is a coherent (001) superlattice of 28 Å of Si₀.₂₅Ge₀.₇₅ and 29 Å of Ge, in the diamond structure, at r²SCAN's lattice constant of Si₀.₂₅Ge₀.₇₅ (a = 5.610 Å). The Ge is compressed by 1.2% in the plane. The Si₀.₂₅Ge₀.₇₅ is an ordered stand-in for the random alloy, in which every atom has one Si and three Ge neighbours. Its planes come in pairs, alternately of pure Ge and half Si, and it ends at both faces in one plane of pure Ge. The atoms and the period were relaxed in r²SCAN from the ideal lattice's sites. No intermixed or stepped interface was tried, and there are no dislocations.", "definitions": "The segregation energy is that of the cell with B on the lowest site found at the interface, less that with it on the lowest found in one side's interior, both in place of Ge or Si. It is negative where the dopant prefers the interface, which reaches from about 3.7 Å under the boundary to 2.9 Å over it. The boundary is the height at which Si₀.₂₅Ge₀.₇₅, below, meets Ge. The energies in sites count from that lowest site at the interface. Every cell is neutral and has one dopant, so in an interior too the dopants form a sheet. Its carriers can pass to the other side, 1 to 2 nm away, so that reference isn't a bulk crystal's at a set Fermi level. The shift is the rise that the dopant gives to the bands of Ge against those of Si₀.₂₅Ge₀.₇₅, from the electrostatic potential at each side's deep atoms, followed along its slope to the boundary. Only one of the cell's two interfaces is doped. An offset is the edge of Ge less that of Si₀.₂₅Ge₀.₇₅. B was also tried as an interstitial, with DFT only where the potential put that near the lowest. Sites that replace different atoms are compared at the chemical potentials that the crystals SiGe₃ and Ge set.", "warnings": ["The alloy is one ordered arrangement. In r²SCAN two such alloys on Si departed from a steady trend with Ge by about 0.1 eV in the conduction offset and 0.06 eV in donors' energies, so smaller values needn't have a random alloy's sign."], "dopant_density_in_1e14_per_cm2": 1.59, "segregation_energy_eV": {"from the interior of Si₀.₂₅Ge₀.₇₅": {"r2SCAN": -0.08, "HSE06": -0.09}, "from the interior of Ge": {"r2SCAN": 0.02, "HSE06": 0.02}}, "band_offset_shift_eV": {"r2SCAN": null, "HSE06": null}, "lowest_site_at_the_interface": {"relaxed_in": "r2SCAN", "place": "the second atomic layer of Ge", "sort": "in place of Ge", "height_over_the_boundary_A": 2.1, "neighbours": "4 Ge at 2.15 Å", "replaces_atom": 87}, "partition_energy_eV": {"inside Ge less inside Si₀.₂₅Ge₀.₇₅": {"r2SCAN": -0.1, "HSE06": -0.11}}, "band_offsets_eV": {"r2SCAN": {"clean": {"valence": 0.2, "conduction": 0.07}}, "HSE06": {"clean": {"valence": 0.21, "conduction": 0.06}}}, "at_a_lower_density_in_r2SCAN": {"dopant_density_in_1e14_per_cm2": 0.79, "segregation_energy_eV": {"from the interior of Si₀.₂₅Ge₀.₇₅": -0.1, "from the interior of Ge": 0.02}, "band_offset_shift_eV": null, "neighbours_at_the_interface": "4 Ge at 2.14 Å"}, "sites": [{"relaxed_in": "r2SCAN", "place": "the interior of Si₀.₂₅Ge₀.₇₅", "sort": "in place of Ge", "height_over_the_boundary_A": -16.1, "neighbours": "1 Si at 2.10 Å and 3 Ge at 2.16 Å", "replaces_atom": 33, "counts_as_the_interface": false, "energy_eV": {"r2SCAN": 0.08}}, {"relaxed_in": "r2SCAN", "place": "the interior of Si₀.₂₅Ge₀.₇₅", "sort": "in place of Si", "height_over_the_boundary_A": -14.7, "neighbours": "1 Si at 2.10 Å and 3 Ge at 2.16 Å", "replaces_atom": 37, "counts_as_the_interface": false, "energy_eV": {"r2SCAN": 0.08, "HSE06": 0.09}}, {"relaxed_in": "r2SCAN", "place": "the sixth atomic layer of Si₀.₂₅Ge₀.₇₅", "sort": "in place of Ge", "height_over_the_boundary_A": -7.7, "neighbours": "1 Si at 2.10 Å and 3 Ge at 2.16 to 2.17 Å", "replaces_atom": 59, "counts_as_the_interface": false, "energy_eV": {"r2SCAN": 0.09}}, {"relaxed_in": "r2SCAN", "place": "the third atomic layer of Si₀.₂₅Ge₀.₇₅", "sort": "in place of Si", "height_over_the_boundary_A": -3.5, "neighbours": "1 Si at 2.10 Å and 3 Ge at 2.16 Å", "replaces_atom": 69, "counts_as_the_interface": true, "energy_eV": {"r2SCAN": 0.03}, "band_offset_shift_eV": {"r2SCAN": null}}, {"relaxed_in": "r2SCAN", "place": "the second atomic layer of Si₀.₂₅Ge₀.₇₅", "sort": "in place of Si", "height_over_the_boundary_A": -2.1, "neighbours": "1 Si at 2.10 Å and 3 Ge at 2.16 Å", "replaces_atom": 73, "counts_as_the_interface": true, "energy_eV": {"r2SCAN": 0.02}, "band_offset_shift_eV": {"r2SCAN": null}}, {"relaxed_in": "r2SCAN", "place": "the first atomic layer of Si₀.₂₅Ge₀.₇₅", "sort": "in place of Ge", "height_over_the_boundary_A": -0.7, "neighbours": "1 Si at 2.10 Å and 3 Ge at 2.15 to 2.17 Å", "replaces_atom": 77, "counts_as_the_interface": true, "energy_eV": {"r2SCAN": 0.02, "HSE06": 0.02}, "band_offset_shift_eV": {"r2SCAN": null, "HSE06": null}}, {"relaxed_in": "r2SCAN", "place": "the second atomic layer of Ge", "sort": "in place of Ge", "height_over_the_boundary_A": 2.1, "neighbours": "4 Ge at 2.15 Å", "replaces_atom": 87, "counts_as_the_interface": true, "energy_eV": {"r2SCAN": 0.0, "HSE06": 0.0}, "band_offset_shift_eV": {"r2SCAN": null, "HSE06": null}}, {"relaxed_in": "r2SCAN", "place": "the interior of Ge", "sort": "in place of Ge", "height_over_the_boundary_A": 13.6, "neighbours": "4 Ge at 2.15 Å", "replaces_atom": 117, "counts_as_the_interface": false, "energy_eV": {"r2SCAN": -0.02, "HSE06": -0.02}}], "change_in_an_electrons_potential_energy": {"about": "In r²SCAN, with the dopant on that lowest site: the median over the other atoms in slices of 4 Å, against the deep atoms of Si₀.₂₅Ge₀.₇₅.", "height_over_the_boundary_A": [-26, -22, -18, -14, -11, -6, -2, 2, 6, 10, 14, 18, 22, 26], "eV": [-0.07, -0.05, -0.03, 0.0, 0.03, 0.1, 0.22, 0.33, 0.16, 0.03, -0.03, -0.07, -0.09, -0.08]}, "why_null": ["For r²SCAN's shift, HSE06's shift, the lower density's shift and a shift in sites: the doped cell has a partly filled band or bent bands, so that the shift depends on where it's read."], "structures": {"about": "Cartesian positions in Å, both relaxed in r²SCAN. The doped one has the lowest site at the interface, and began from PET-MAD's relaxed structure. Atoms count from 1.", "cell": [[7.9337, 0.0, 0.0], [0.0, 7.9337, 0.0], [0.0, 0.0, 56.6369]], "boundary_z": 28.04, "clean": ["Ge 3.970 2.015 0.713", "Ge 0.004 5.982 0.713", "Ge 3.971 5.920 0.713", "Ge 0.004 1.953 0.713", "Si 0.030 0.001 2.122", "Si 3.997 3.967 2.122", "Ge 3.938 0.001 2.108", "Ge -0.028 3.967 2.108", "Si 1.968 0.000 3.495", "Si 5.935 3.967 3.495", "Ge 5.970 0.001 3.479", "Ge 2.004 3.967 3.479", "Ge 1.986 1.965 4.889", "Ge 5.952 5.932 4.889", "Ge 1.985 5.969 4.889", "Ge 5.952 2.003 4.889", "Ge 3.969 2.007 6.322", "Ge 0.002 5.974 6.322", "Ge 3.969 5.927 6.322", "Ge 0.002 1.960 6.322", "Si 0.023 0.000 7.724", "Si 3.990 3.967 7.724", "Ge 3.944 0.000 7.723", "Ge -0.023 3.967 7.723", "Si 1.964 0.000 9.097", "Si 5.931 3.967 9.097", "Ge 5.973 0.000 9.094", "Ge 2.006 3.967 9.094", "Ge 1.984 1.962 10.497", "Ge 5.951 5.929 10.497", "Ge 1.984 5.972 10.497", "Ge 5.950 2.005 10.497", "Ge 3.967 2.005 11.931", "Ge 0.001 5.972 11.931", "Ge 3.967 5.928 11.930", "Ge 0.000 1.961 11.930", "Si 0.020 0.000 13.332", "Si 3.988 3.967 13.331", "Ge 3.945 0.000 13.333", "Ge -0.022 3.967 13.333", "Si 1.962 0.000 14.704", "Si 5.929 3.967 14.705", "Ge 5.972 -0.001 14.704", "Ge 2.006 3.966 14.704", "Ge 1.983 1.961 16.106", "Ge 5.949 5.928 16.106", "Ge 1.982 5.972 16.105", "Ge 5.949 2.005 16.106", "Ge 3.966 2.004 17.539", "Ge -0.001 5.971 17.539", "Ge 3.966 5.928 17.539", "Ge -0.001 1.961 17.539", "Si 0.019 0.000 18.939", "Si 3.986 3.966 18.939", "Ge 3.944 -0.001 18.942", "Ge -0.023 3.966 18.942", "Si 1.960 -0.001 20.312", "Si 5.927 3.966 20.312", "Ge 5.972 -0.001 20.313", "Ge 2.005 3.966 20.313", "Ge 1.981 1.960 21.714", "Ge 5.948 5.926 21.714", "Ge 1.981 5.973 21.714", "Ge 5.948 2.006 21.714", "Ge 3.964 2.002 23.147", "Ge -0.003 5.969 23.147", "Ge 3.964 5.931 23.147", "Ge -0.003 1.964 23.147", "Si 0.015 0.000 24.541", "Si 3.982 3.966 24.541", "Ge 3.946 -0.001 24.557", "Ge -0.021 3.966 24.557", "Si 1.952 -0.001 25.914", "Si 5.919 3.966 25.914", "Ge 5.978 -0.001 25.928", "Ge 2.011 3.966 25.929", "Ge 1.978 1.952 27.324", "Ge 5.945 5.919 27.324", "Ge 1.978 5.980 27.323", "Ge 5.945 2.013 27.323", "Ge 3.962 1.975 28.755", "Ge -0.005 5.942 28.755", "Ge 3.962 5.959 28.755", "Ge -0.005 1.992 28.755", "Ge -0.013 0.000 30.176", "Ge 3.954 3.967 30.176", "Ge 3.972 0.000 30.192", "Ge 0.005 3.967 30.192", "Ge 1.976 0.000 31.605", "Ge 5.943 3.967 31.606", "Ge 5.951 0.000 31.622", "Ge 1.984 3.967 31.621", "Ge 1.980 1.980 33.043", "Ge 5.947 5.946 33.044", "Ge 1.980 5.954 33.043", "Ge 5.947 1.987 33.043", "Ge 3.964 1.982 34.473", "Ge -0.003 5.949 34.473", "Ge 3.964 5.952 34.473", "Ge -0.003 1.985 34.473", "Ge -0.004 0.001 35.902", "Ge 3.963 3.967 35.901", "Ge 3.966 0.000 35.904", "Ge -0.001 3.967 35.904", "Ge 1.981 0.000 37.332", "Ge 5.948 3.967 37.331", "Ge 5.949 0.000 37.334", "Ge 1.982 3.967 37.334", "Ge 1.982 1.983 38.762", "Ge 5.948 5.950 38.762", "Ge 1.981 5.951 38.762", "Ge 5.948 1.984 38.762", "Ge 3.965 1.984 40.192", "Ge -0.002 5.950 40.192", "Ge 3.965 5.951 40.192", "Ge -0.002 1.984 40.192", "Ge -0.001 0.000 41.621", "Ge 3.966 3.967 41.622", "Ge 3.966 0.000 41.622", "Ge -0.001 3.967 41.622", "Ge 1.983 0.001 43.051", "Ge 5.950 3.967 43.052", "Ge 5.950 0.001 43.051", "Ge 1.983 3.968 43.051", "Ge 1.983 1.985 44.481", "Ge 5.950 5.951 44.481", "Ge 1.983 5.951 44.481", "Ge 5.950 1.984 44.481", "Ge 3.966 1.984 45.911", "Ge 0.000 5.951 45.911", "Ge 3.966 5.950 45.911", "Ge 0.000 1.983 45.911", "Ge 0.001 0.000 47.342", "Ge 3.968 3.967 47.342", "Ge 3.966 0.001 47.340", "Ge 0.000 3.967 47.340", "Ge 1.985 0.001 48.772", "Ge 5.952 3.968 48.772", "Ge 5.949 0.001 48.769", "Ge 1.983 3.968 48.769", "Ge 1.984 1.986 50.200", "Ge 5.951 5.953 50.200", "Ge 1.985 5.950 50.200", "Ge 5.951 1.983 50.200", "Ge 3.968 1.988 51.630", "Ge 0.001 5.955 51.630", "Ge 3.968 5.947 51.630", "Ge 0.001 1.980 51.630", "Ge 0.006 0.001 53.068", "Ge 3.972 3.967 53.068", "Ge 3.965 0.000 53.051", "Ge -0.002 3.968 53.052", "Ge 1.995 0.001 54.497", "Ge 5.961 3.967 54.498", "Ge 5.944 0.001 54.481", "Ge 1.976 3.968 54.481", "Ge 1.987 1.993 55.918", "Ge 5.954 5.960 55.918", "Ge 1.987 5.942 55.918", "Ge 5.954 1.975 55.918"], "doped": ["Ge 3.986 2.016 0.655", "Ge 0.019 5.983 0.655", "Ge 3.986 5.922 0.655", "Ge 0.019 1.955 0.655", "Si 0.046 0.002 2.070", "Si 4.013 3.969 2.070", "Ge 3.954 0.002 2.056", "Ge -0.013 3.969 2.056", "Si 1.983 0.002 3.448", "Si 5.950 3.969 3.448", "Ge 5.986 0.002 3.433", "Ge 2.019 3.969 3.433", "Ge 2.001 1.966 4.848", "Ge 5.968 5.933 4.848", "Ge 2.001 5.971 4.848", "Ge 5.968 2.004 4.848", "Ge 3.984 2.008 6.287", "Ge 0.017 5.975 6.287", "Ge 3.984 5.929 6.287", "Ge 0.017 1.962 6.287", "Si 0.039 0.002 7.694", "Si 4.005 3.969 7.694", "Ge 3.961 0.002 7.693", "Ge -0.006 3.969 7.693", "Si 1.980 0.002 9.073", "Si 5.947 3.969 9.072", "Ge 5.989 0.002 9.070", "Ge 2.021 3.969 9.069", "Ge 2.000 1.964 10.478", "Ge 5.967 5.930 10.478", "Ge 1.999 5.973 10.478", "Ge 5.967 2.007 10.478", "Ge 3.983 2.008 11.916", "Ge 0.016 5.973 11.917", "Ge 3.983 5.930 11.916", "Ge 0.016 1.964 11.917", "Si 0.036 0.002 13.322", "Si 4.003 3.969 13.323", "Ge 3.960 0.002 13.322", "Ge -0.006 3.969 13.326", "Si 1.979 0.002 14.700", "Si 5.944 3.969 14.702", "Ge 5.987 0.002 14.699", "Ge 2.022 3.969 14.702", "Ge 1.999 1.962 16.108", "Ge 5.964 5.932 16.108", "Ge 1.999 5.976 16.108", "Ge 5.964 2.006 16.108", "Ge 3.981 2.004 17.550", "Ge 0.015 5.975 17.544", "Ge 3.981 5.934 17.549", "Ge 0.015 1.963 17.544", "Si 0.034 0.002 18.951", "Si 4.000 3.969 18.950", "Ge 3.959 0.002 18.966", "Ge -0.008 3.969 18.949", "Si 1.969 0.002 20.338", "Si 5.944 3.969 20.325", "Ge 5.994 0.002 20.340", "Ge 2.018 3.969 20.327", "Ge 1.989 1.969 21.740", "Ge 5.969 5.922 21.740", "Ge 1.989 5.969 21.740", "Ge 5.968 2.016 21.739", "Ge 3.979 2.008 23.167", "Ge 0.012 5.954 23.193", "Ge 3.979 5.931 23.166", "Ge 0.011 1.984 23.192", "Si 0.030 0.003 24.560", "Si 3.996 3.969 24.566", "Ge 3.961 0.002 24.570", "Ge -0.007 3.969 24.649", "Si 1.968 0.002 25.927", "Si 5.896 3.969 25.985", "Ge 5.992 0.002 25.942", "Ge 2.062 3.969 26.000", "Ge 2.045 1.928 27.368", "Ge 5.906 5.949 27.369", "Ge 2.044 6.010 27.367", "Ge 5.906 1.989 27.369", "Ge 3.977 1.764 28.894", "Ge 0.009 5.961 28.715", "Ge 3.977 6.173 28.894", "Ge 0.009 1.976 28.715", "Ge 0.005 0.002 30.150", "Ge 3.972 3.969 30.081", "B 3.985 0.001 30.125", "Ge 0.020 3.968 30.130", "Ge 2.208 0.002 31.342", "Ge 5.942 3.969 31.524", "Ge 5.747 0.002 31.352", "Ge 2.016 3.969 31.539", "Ge 2.025 1.929 32.876", "Ge 5.935 6.004 32.874", "Ge 2.025 6.009 32.876", "Ge 5.935 1.934 32.874", "Ge 3.980 1.984 34.340", "Ge 0.013 5.991 34.278", "Ge 3.980 5.953 34.340", "Ge 0.012 1.945 34.278", "Ge 0.013 0.002 35.761", "Ge 3.980 3.969 35.766", "Ge 3.983 0.002 35.771", "Ge 0.015 3.968 35.687", "Ge 1.995 0.002 37.196", "Ge 5.983 3.969 37.167", "Ge 5.968 0.002 37.198", "Ge 1.978 3.969 37.169", "Ge 1.991 1.992 38.620", "Ge 5.973 5.945 38.620", "Ge 1.991 5.946 38.620", "Ge 5.973 1.993 38.620", "Ge 3.982 1.994 40.050", "Ge 0.015 5.951 40.064", "Ge 3.982 5.946 40.050", "Ge 0.015 1.988 40.064", "Ge 0.015 0.003 41.497", "Ge 3.982 3.970 41.496", "Ge 3.982 0.003 41.482", "Ge 0.016 3.970 41.501", "Ge 2.003 0.003 42.928", "Ge 5.965 3.970 42.934", "Ge 5.962 0.003 42.927", "Ge 2.000 3.970 42.934", "Ge 2.001 1.985 44.367", "Ge 5.964 5.955 44.367", "Ge 2.001 5.955 44.367", "Ge 5.964 1.985 44.367", "Ge 3.983 1.987 45.805", "Ge 0.016 5.956 45.802", "Ge 3.983 5.954 45.805", "Ge 0.016 1.984 45.802", "Ge 0.017 0.003 47.241", "Ge 3.983 3.970 47.241", "Ge 3.982 0.003 47.240", "Ge 0.015 3.970 47.236", "Ge 2.001 0.003 48.678", "Ge 5.969 3.970 48.676", "Ge 5.965 0.003 48.675", "Ge 1.997 3.970 48.674", "Ge 1.999 1.988 50.112", "Ge 5.967 5.954 50.112", "Ge 1.999 5.951 50.112", "Ge 5.967 1.985 50.112", "Ge 3.983 1.990 51.547", "Ge 0.017 5.957 51.548", "Ge 3.983 5.949 51.547", "Ge 0.017 1.982 51.548", "Ge 0.021 0.003 52.992", "Ge 3.988 3.969 52.992", "Ge 3.980 0.003 52.975", "Ge 0.013 3.969 52.976", "Ge 2.010 0.002 54.428", "Ge 5.976 3.969 54.428", "Ge 5.958 0.002 54.412", "Ge 1.992 3.969 54.412", "Ge 2.002 1.995 55.855", "Ge 5.969 5.962 55.855", "Ge 2.002 5.944 55.855", "Ge 5.969 1.977 55.855"]}, "run_times": ["r²SCAN relaxation in our DFT code, 24 runs (160 atoms): 164 to 992 s each on 16 vCPUs (AMD EPYC, Intel Xeon).", "search of the dopant's sites with the learned potential PET-MAD (160 atoms): 329 s on 16 vCPUs (Intel Xeon).", "r²SCAN single point in our DFT code, 12 runs (2 to 160 atoms): 6 to 96 s each on 16 vCPUs (AMD EPYC).", "r²SCAN single point in our DFT code, 17 runs (160 atoms): 188 to 277 s each on 32 vCPUs (AMD EPYC).", "HSE06 single point in our DFT code, 10 runs (160 atoms): 127 to 204 s each on 32 vCPUs (AMD EPYC).", "HSE06 single point in our DFT code, 2 runs (2 to 8 atoms): 11 to 18 s each on 16 vCPUs (AMD EPYC).", "r²SCAN relaxation in our DFT code, 4 runs (320 atoms): 189 to 459 s each on 32 vCPUs (AMD EPYC).", "r²SCAN single point in our DFT code, 4 runs (320 atoms): 267 to 511 s each on 60 vCPUs (AMD EPYC, Intel Xeon).", "r²SCAN band edges of a bulk crystal in our DFT code, 4 runs (2 to 8 atoms): 4 to 10 s each on 16 vCPUs (AMD EPYC).", "HSE06 band edges of a bulk crystal in our DFT code, 2 runs (2 to 8 atoms): 7 to 23 s each on 16 vCPUs (AMD EPYC)."]}